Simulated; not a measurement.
{"formula": "BaCaMgSb2", "space_group": "Cmc2_1", "property": "refractive index and optical absorption", "method": {"name": "r²SCAN+rVV10 by independent particles, moved to HSE06's gap, without excitons, local fields, phonons or spin–orbit coupling", "program": "dft", "known_error": "In our tests on 54 crystals with direct gaps over 1.2 eV, it missed the refractive index measured below the gap by 3% on average, while Abbe numbers were about a quarter too high, and absorption near the edge was often only half the measured."}, "notes": ["If p, d or f levels of Sb form a band edge, spin–orbit coupling mixes them, which can brighten a weak or forbidden transition, though not one that parity forbids, and can shrink the spread between polarisations.", "Coordinates of k are in the reciprocal axes of the conventional cell.", "The remaining notes are on the crystal's structure and ground state.", "Without spin–orbit coupling, a narrow gap in r²SCAN+rVV10 of a compound of Sb, Te, Hg or Tl can be too wide as well as too narrow."], "caution": "Some of these results are doubtful; see the notes after them.", "structure": {"cell": {"a": 4.768, "b": 18.712, "c": 7.408}, "sites": [["Ba", "4a", 0, 0.1978, 0], ["Ca", "4a", 0, 0.0208, 0.2875], ["Mg", "4a", 0, 0.4068, 0.117], ["Sb", "4a", 0, 0.1643, 0.5167], ["Sb", "4a", 0, 0.4425, 0.5036]], "relaxed_in": "r²SCAN+rVV10", "starting_structure": "a guess, made by putting other elements into another crystal's structure, and relaxing or resizing it with learned potentials"}, "values": {"refractive_index_at_long_wavelengths": 3.04, "electronic_permittivity": 9.23, "refractive_index_at_589_nm": 4.08, "refractive_index_at_589_nm_by_polarisation": {"along a": 4.2, "along b": 4.29, "along c": 3.74}, "birefringence_at_long_wavelengths": 0.089, "birefringence_at_589_nm": 0.549, "abbe_number": null, "onset_of_direct_absorption_at_1_per_μm_eV": 1.59, "onset_above_band_gap_eV": 0.83, "onset_of_direct_absorption_at_10_per_μm_eV": 2.15, "direct_absorption_at_589_nm_per_μm": 7.3, "efficiency_of_an_ideal_solar_cell_0.5_μm_thick_by_direct_absorption_percent": 13.5}, "ground_state": {"method": "r²SCAN+rVV10", "program": "dft", "energy_above_hull_meV_per_atom": 0, "magnetic_order": "none"}, "notes_on_the_results": {"notes": ["Every transition is moved up by 0.20 eV, which makes the least direct gap 1.05 eV, as in HSE06. The band gap in HSE06 is 0.76 eV, and without phonons nothing is absorbed between the two.", "The transition across r²SCAN+rVV10's least direct gap, at a point near k = (0, 0.52, 0), is weak: its Kane energy 2|p|²/m is 0.19 eV, as a mean over polarisations (0.00 along a, 0.03 along b and 0.54 along c). The first transition at that point whose mean Kane energy is 1 eV or more lies 1.04 eV higher.", "Direct absorption that is under 1 per μm, but can still matter in a thick piece, begins at the least direct gap of 1.05 eV.", "Some polarisation reaches 1 per μm at 1.08 eV, but from 1.29 to 1.44 eV none does, and only at 1.69 eV do they all. By axis, it is first reached at 1.61 eV along a, 1.69 eV along b and 1.08 eV along c. In between, the strongest absorption falls back to 0.81 per μm, at 1.38 eV.", "Up to 8 eV, the mean ε₂, smoothed, has a peak of 14 at 4.0 eV.", "Light of 589 nm lies above the direct gap, so the index there is the real part of a complex one, which we haven't tested and which can change fast with the wavelength. The mean index rises by 0.3532 from 656 to 486 nm, for an Abbe number of 8.7, which doesn't count, since the crystal absorbs at or near those wavelengths.", "Sunlight (AM1.5G) offers 57.0 mA/cm² above the band gap of 0.76 eV, of which a film 500 nm thick on a mirror, with no reflection at its front, absorbs 31.7 by direct transitions. With only the radiative loss of a perfect absorber with that gap, a film's efficiency would be 13.5%.", "Spin–orbit coupling, which is left out, narrows the least direct gap by 0.09 eV, and may move the onsets by as much.", "A weaker band lies below the main absorption, and the onset at 1 per μm may be either's.", "The onsets share the error of HSE06's gap. In our tests on 27 semiconductors to which it gave under 1 eV, HSE06 missed the measured gap by 0.2 eV on average."]}, "run_times": {"this_property": ["HSE06 single point with band energies (10 atoms, 48 k-points, bands at 2 k-points): 46 s on 16 vCPUs (AMD EPYC).", "r²SCAN+rVV10 single point with independent-particle optics, 2 runs (10 atoms, 135 k-points): 64 s (1 k-point for the optics, 37 empty bands) and 14 min (78 empty bands) on 4 vCPUs (AMD EPYC).", "Together these used 74 vCPU-minutes."]}}